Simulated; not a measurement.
{"formula": "Mo2Cr4Al3C3", "space_group": "C2/c", "property": "relaxed structure and formation energy", "method": {"name": "r²SCAN", "program": "dft", "known_error": "On magnetic metals in our tests, it missed measured formation enthalpies by 0.08 eV per atom and volumes by 2% on average. Its competing phases and elements may have used any of our builds. Put on one zero, their energies agreed within 0.13 meV per atom in nine of ten, but about one magnetic run in fifty ended in another state."}, "notes": ["A learned potential took the relaxation's first steps, and DFT finished it. No distortion of lower symmetry was looked for, except any that an order of spins or orbitals brings, so the crystal may be unstable against one.", "The hull is built from a list of measured and predicted phases of these elements, in the same method. Most of those were relaxed by a learned potential and then loosely by DFT, which in a few left the potential's cell as it was.", "In our tests the cohesive energies of 22 transition metals missed by 0.4 eV per atom on average, and a compound carries its elements' errors in proportion.", "The states at the Fermi level are averaged over about 0.1 eV.", "A label such as Cr1 counts that element's sites, in the structure's order.", "The formation energy is relative to bcc Mo, antiferromagnetic bcc Cr, fcc Al and graphite.", "Our list of phases has no other structure of this formula, so none was compared.", "r²SCAN puts the magnetic metals Cr, Fe and Co too low in energy beside many of their compounds, so one that has been made can seem unstable, most of all where that element is among its competing phases. In our tests, the formation energies of CoSb, Co₂P, Zr₂Co, HfCo₂, FeGe, FeSi and Cr₃Si lay about 0.1 to 0.2 eV per atom above measured ones, but those of Pt's alloys with Cr or Fe (CrPt₃, FePt, FePt₃ and Fe₃Pt) lay about as far below.", "r²SCAN can give a metal moments that are too large, or that the real one lacks, and can choose the wrong order."], "values": {"formation_energy_eV_per_atom": -0.142, "energy_above_hull_meV_per_atom": 29, "cohesive_energy_eV_per_atom": 5.04, "band_gap_eV": 0.0, "states_at_fermi_level_per_eV_per_atom": 0.44, "unenhanced_sommerfeld_coefficient_mJ_per_K2_per_mol_of_atoms": 1.04, "density_g_per_cm3": 6.05, "volume_Å3_per_atom": 11.82, "magnetic_order": "antiferromagnetic", "kind_of_order_is_decided_in_this_method": true, "net_moment_μB_per_formula_unit": 0.0, "dimensions_of_bonding": 3, "is_polar": false, "nearest_neighbours_Å": {"Cr–C": 1.97, "Mo–C": 2.09, "Cr–Al": 2.64}, "neighbours": {"Mo": "3 C (1 at 2.09, 1 at 2.10 and 1 at 2.12 Å), 3 Al (2 at 2.73 and 1 at 2.74 Å), 8 Cr at 2.82 to 2.95 Å and 1 Mo at 2.98 Å", "Cr1 and Cr2": "3 C at 1.97 to 2.01 Å, 3 Al at 2.64 to 2.66 Å, 5 Cr at 2.69 to 2.96 Å and 4 Mo at 2.82 to 2.95 Å", "Al1 and Al2": "4 Cr at 2.64 to 2.66 Å, 2 Mo at 2.73 to 2.74 Å and 4 Al at 2.75 to 2.76 Å", "C1 and C2": "4 Cr at 1.97 to 2.01 Å and 2 Mo at 2.09 to 2.12 Å [CCr₄Mo₂ octahedron, angles 86 to 96°]"}, "lowest_mixture_of_other_formulas": [{"formula": "CrAl", "space_group": "Pm-3m", "share_of_atoms": 0.444, "formation_energy_eV_per_atom": -0.232, "structure_is_by_analogy": true}, {"formula": "MoC", "space_group": "P-6m2", "share_of_atoms": 0.333, "formation_energy_eV_per_atom": -0.159, "structure_is_from": "the Materials Project"}, {"formula": "Cr4Al", "space_group": "I4/m", "share_of_atoms": 0.139, "formation_energy_eV_per_atom": -0.113, "structure_is_from": "Alexandria"}, {"formula": "C", "share_of_atoms": 0.083}], "energy_above_that_mixture_meV_per_atom": 29}, "structure": {"cell": {"a": 8.78, "b": 5.083, "c": 13.049, "beta": 102.96}, "sites": [["Mo", "8f", 0.0503, 0.0852, 0.9032], ["Cr", "8f", 0.1102, 0.41, 0.0831], ["Cr", "8f", 0.2221, 0.4142, 0.4169], ["Al", "4e", 0, 0.5359, 0.25], ["Al", "8f", 0.1885, 0.1033, 0.2502], ["C", "4c", 0.25, 0.25, 0], ["C", "8f", 0.0857, 0.2537, 0.5005]], "relaxed_in": "r²SCAN", "before_relaxation": {"source": "a calculated one from the Open Quantum Materials Database", "space_group": "C2/c", "cell": {"a": 8.785, "b": 5.066, "c": 13.05, "beta": 102.91}, "sites": [["Mo", "8f", 0.0495, 0.082, 0.9019], ["Cr", "8f", 0.11, 0.4131, 0.081], ["Cr", "8f", 0.2251, 0.4181, 0.419], ["Al", "4e", 0, 0.5306, 0.25], ["Al", "8f", 0.1927, 0.1083, 0.2502], ["C", "4c", 0.25, 0.25, 0], ["C", "8f", 0.0854, 0.2561, 0.5]]}}, "notes_on_the_results": {"notes": ["Through its 3 C, Mo shares edges with 1 Mo and 2 Cr, and corners with 1 Mo (Mo–C–Mo 180°) and 8 Cr. Through its 3 C, each Cr shares edges with 1 Mo and 2 Cr, and corners with 4 Mo and 5 Cr (Cr–C–Cr 94 to 180°). That count leaves out Al."]}, "run_times": {"relaxation_and_ground_state": ["The learned potential PET-OMat, first guess at the structure, which DFT may not use (24 atoms): 11 s on 4 vCPUs (AMD EPYC).", "r²SCAN single point, 2 runs (24 atoms, 36 k-points, spin-polarised): 25 to 30 s each on 4 vCPUs (AMD EPYC).", "r²SCAN single point, 58 runs: from 10 s (24 atoms, 192 k-points, light settings) to 5.4 min (48 atoms, 96 k-points, spin-polarised, light settings) on 16 vCPUs (AMD EPYC), summing to 68 min.", "r²SCAN relaxation, 5 runs (spin-polarised): from 46 s (24 atoms, 144 k-points, 6 steps) to 2.1 min (24 atoms, 120 k-points, 9 steps) on 16 vCPUs (AMD EPYC), summing to 5.5 min.", "r²SCAN single point, with its SCF unconverged, 3 runs (24 atoms, 192 k-points, spin-polarised, light settings): 6.4 to 12 min each on 16 vCPUs (AMD EPYC), summing to 28 min.", "r²SCAN single point, 3 runs (24 atoms, 192 k-points, spin-polarised, light settings): 4.7 to 6.7 min each on 32 vCPUs (AMD EPYC), summing to 17 min.", "r²SCAN single point (24 atoms, 192 k-points, spin-polarised, light settings): 4.8 min on 16 vCPUs (AMD EPYC).", "r²SCAN relaxation, with its SCF unconverged (24 atoms, 160 k-points, spin-polarised, 3 steps): 22 min on 16 vCPUs (AMD EPYC).", "r²SCAN relaxation (24 atoms, 160 k-points, spin-polarised, 2 steps): 8.3 min on 32 vCPUs (AMD EPYC).", "r²SCAN single point with band energies (48 atoms, 150 k-points, bands at 150 k-points, spin-polarised): 3.0 min on 16 vCPUs (AMD EPYC).", "Together these used 49 vCPU-hours."]}}